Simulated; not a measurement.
{"material": "Au₄Al with Cu on 5 of 16 Au sites and Zn on 2 of 4 Al sites", "family": "alloyed compounds of solder joints and wire bonds", "design": {"compound": "Au4Al", "pad_additive": "Cu", "pad_percent": 30, "solder_additive": "Zn", "solder_percent": 50}, "formula": "Au11Cu5Al2Zn2", "started_from": "a measured structure of the plain compound (Büchler and Range, Journal of the Less-Common Metals 161, 347, 1990; Crystallography Open Database 1523317)", "space_group_of_that_start": "P2_13", "method": "r²SCAN, at 0 K, with the cell and atoms relaxed and without spin–orbit coupling", "check_against_measurements": {"summary": "For plain compounds the change of volume passed its check against diffraction, where differences between two missed by 1.6 percentage points (root mean square, 106 crystals), or 2.1 for those of Fe and Co (19). So did an additive's effect on it in alloys without Fe or Co, missing by 0.8 in 10 series. The heat was compared with calorimetry on 52 crystals, and on 11 additions, whose effects it missed by 3.7 kJ for each mole of atoms, against a bar of 2.5, and the energy above rivals is unchecked.", "properties": {"change of volume": {"bar": "missed, with an error in an additive's effect of 1.01 percentage points in alloys with Fe or Co, the only ones that missed, against a bar of 1 and 1.7 for predicting no change", "least_change_taken_as_resolved": "2.2 percentage points"}, "heat of reaction": {"bar": "missed, with an error in a change of 11 kJ for each mole of atoms, against a bar of 8 and 27 for predicting no change", "least_change_taken_as_resolved": "11.1 kJ/mol of atoms"}}}, "warnings": "The compound is in the lowest of the ordered structures that were tried, which isn't always the one that is known, and it may form only when hot or under pressure. Most measured compounds of Cu, Ni, Fe and Co give out more heat than is calculated, so a positive heat needn't mean that one doesn't form. The rivals are the elements and a list of binary compounds, calculated in the same way, with no solid solutions or ternary compounds. Phonons aren't tested.", "volume_change_on_forming_from_the_solid_elements_percent": -0.44, "heat_of_formation_kJ_per_mole_of_atoms": -15.22, "energy_above_its_rivals_kJ_per_mole_of_atoms": 0.91, "rivals_lowest_mixture_by_shares_of_the_atoms": {"Au2Al": 0.3, "AuZn": 0.2, "CuAu": 0.5}, "largest_move_of_an_atom_on_relaxing_angstrom": 0.28, "largest_strain_of_the_cells_shape_percent": 2.9, "passes_the_test_of_stability": true, "test_of_stability": "On relaxing, no atom moves by over 0.6 Å and the cell's shape strains by at most 12%. The crystal also lies at most 5 kJ for each mole of atoms above its rivals, or, if the compound without additives already lies above its own rivals, at most 5 kJ more than that.", "volume_cubic_angstrom_per_atom": 15.472, "density_g_per_cm3": 14.323, "structure_before_relaxing": {"cell_angstrom": [[6.7816, 0.0, 0.0], [0.0, 6.7816, 0.0], [0.0, 0.0, 6.7816]], "symbols": ["Au", "Au", "Cu", "Cu", "Au", "Au", "Au", "Cu", "Cu", "Au", "Au", "Cu", "Au", "Au", "Au", "Au", "Al", "Zn", "Zn", "Al"], "fractional_positions": [[0.0673, 0.0673, 0.0673], [0.4327, 0.9327, 0.5673], [0.5673, 0.4327, 0.9327], [0.9327, 0.5673, 0.4327], [0.0375, 0.8672, 0.7007], [0.4625, 0.1328, 0.2007], [0.5375, 0.6328, 0.2993], [0.9625, 0.3672, 0.7993], [0.7007, 0.0375, 0.8672], [0.2007, 0.4625, 0.1328], [0.2993, 0.5375, 0.6328], [0.7993, 0.9625, 0.3672], [0.8672, 0.7007, 0.0375], [0.1328, 0.2007, 0.4625], [0.6328, 0.2993, 0.5375], [0.3672, 0.7993, 0.9625], [0.6903, 0.6903, 0.6903], [0.8097, 0.3097, 0.1903], [0.1903, 0.8097, 0.3097], [0.3097, 0.1903, 0.8097]]}, "structure_after_relaxing": {"cell_angstrom": [[6.69, 0.1085, 0.0059], [0.1128, 6.9098, -0.0325], [0.0052, -0.0319, 6.6959]], "symbols": ["Au", "Au", "Cu", "Cu", "Au", "Au", "Au", "Cu", "Cu", "Au", "Au", "Cu", "Au", "Au", "Au", "Au", "Al", "Zn", "Zn", "Al"], "fractional_positions": [[0.05961, 0.05941, 0.04647], [0.44652, 0.94508, 0.55989], [0.57257, 0.43109, 0.93634], [0.93957, 0.56341, 0.43303], [0.00573, 0.86038, 0.6794], [0.47465, 0.14505, 0.19615], [0.54362, 0.61663, 0.31351], [0.9515, 0.37752, 0.81104], [0.70233, 0.06064, 0.87622], [0.19882, 0.46481, 0.11532], [0.28365, 0.53011, 0.65077], [0.79702, 0.95152, 0.35172], [0.85076, 0.70254, 0.03984], [0.10236, 0.20339, 0.46864], [0.66637, 0.29316, 0.56263], [0.40524, 0.80217, 0.95825], [0.68167, 0.67036, 0.68458], [0.81803, 0.32204, 0.18741], [0.17607, 0.80689, 0.31239], [0.32396, 0.19379, 0.81642]]}, "additives_sites": "One ordered arrangement, the lowest that the learned potential PET-MAD found on relaxing candidates. It also gave the starting volume.", "run_times": ["search of arrangements with the learned potential PET-MAD (20 atoms): 125 s on 16 vCPUs (AMD EPYC).", "r²SCAN relaxation of the cell, 2 runs (20 atoms): 1,608 to 2,409 s each on 16 vCPUs (AMD EPYC, Intel Xeon).", "r²SCAN bands in the DFT code (20 atoms): 179 s on 16 vCPUs (AMD EPYC)."]}